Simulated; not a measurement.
{"formula": "Ti11Sb5", "space_group": "I422", "property": "Mössbauer parameters", "of": {"nucleus": "121Sb"}, "method": {"name": "r²SCAN", "program": "dft", "known_error": "In our tests its isomer shifts missed 16 measured ones by 0.5 mm/s on average, and its quadrupole couplings missed 83 measured ones of various elements, three of them Sb's, by 10% in the median."}, "notes": ["The parameters are for atoms at rest. Velocities are for the γ ray of 37.13 keV. The coupling is eQVzz, for the ground level's tabulated quadrupole moment Q of −543 mb (Stone, IAEA, INDC(NDS)-0833, 2021). A site's number counts its element's sites in the structure's order.", "The isomer shift is against InSb, from the density at the nucleus by a straight line that is fitted to the measured shifts of 16 sites. In our tests that line put InSb itself at +0.47 mm/s, and not at zero. How well it ranks similar crystals hasn't been tested.", "Spin–orbit coupling is left out, which can move the gradients at and beside Sb. In our tests it moved some heavy elements' by next to nothing, and Bi's in Bi₂Se₃ by over half."], "structure": {"cell": {"a": 10.51, "c": 5.332}, "sites": [["Ti", "2a", 0, 0, 0], ["Ti", "4c", 0, 0.5, 0], ["Ti", "16k", 0.0771, 0.2225, 0.7654], ["Sb", "2b", 0, 0, 0.5], ["Sb", "8j", 0.3372, 0.8372, 0.25]], "relaxed_in": "r²SCAN", "starting_structure": "a guess, made by putting other elements into another crystal's structure, and relaxing or resizing it with learned potentials"}, "values": {"sites": {"Sb1": {"isomer_shift_mm_per_s": 2.61, "quadrupole_coupling_mm_per_s": 5.97, "Vzz_1e21_V_per_m2": -13.6, "asymmetry": 0, "Vzz_axis": "along c (towards a neighbouring Ti)"}, "Sb2": {"isomer_shift_mm_per_s": 2.2, "quadrupole_coupling_mm_per_s": -5.92, "Vzz_1e21_V_per_m2": 13.5, "asymmetry": 0.8, "Vzz_axis": "at 61° to its shortest bond (to Ti)"}}, "mean_isomer_shift_mm_per_s": 2.28}, "ground_state": {"method": "r²SCAN", "program": "dft", "energy_above_hull_meV_per_atom": 20, "magnetic_order": "none"}, "notes_on_the_results": {"notes": ["By Löwdin's projections, Sb1's valence shell holds 1.49 s and 3.93 p electrons, of which the p orbital along the axis of Vzz holds 1.33 electrons, and the two across it 1.30 each on average; Sb2's valence shell holds 1.52 s and 3.89 p electrons, of which the p orbital along the axis of Vzz holds 1.26 electrons, and the two across it 1.32 each on average. These counts move charge from anions to cations, so they compare only between sites with like neighbours, and to about 0.03 electron. In our tests an imbalance of under 0.2 electron followed the gradient poorly. In a few test crystals an s electron was worth about −19 mm/s of shift, and a p electron +1."]}, "run_times": {"this_property": ["r²SCAN single point with electric field gradients (16 atoms, 648 k-points): 30 s on 16 vCPUs (AMD EPYC).", "r²SCAN single point with electric field gradients (16 atoms, 320 k-points): 51 s on 4 vCPUs (AMD EPYC).", "r²SCAN single point (16 atoms, 320 k-points): 80 s on 4 vCPUs (AMD EPYC).", "Together these used 17 vCPU-minutes."]}}